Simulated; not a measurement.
{"material": "amorphous SiO₂/largely crystalline HfO₂ with an oxide layer of 75% Ga and 25% Sm", "family": "dipole layers between amorphous silica and largely crystalline hafnia", "design": {"dopant": "Ga", "codopant": "Sm", "share": 25}, "added_cations_1e14_per_cm2": {"Ga": 5.44, "Sm": 1.81}, "method": "Learned potentials made this structure. NEP89 quenched the two films, and PET-MAD relaxed them, and then, with every mass set to 25 u, melted the middle of the stack at 5000 K, held it at 3200 K for 4.5 ps, cooled it to 1400 K in 9 ps and then to 100 K, and relaxed it. r²SCAN in our DFT code at 500 eV (PAW, Γ point, dipole correction) then relaxed it for up to 12 steps, towards 0.12 eV/Å. Atoms tagged 0 stayed where the potentials put them, and those tagged 2 moved as one body. The undoped stacks' and crystalline oxides' values were calculated beforehand in our DFT code, with the same PAW files. A threshold shift is the vacuum step of a blank, which is the same stack with a layer of HfO₂, less this stack's. The learned potential is poor for open 4f shells, so it melted Y in place of Sm, and only the DFT relaxation tells the two apart. There Sm is trivalent, with its 4f electrons held in the core, so their levels are left out of the gap.", "check_against_measurements": "This method missed its check: for six elements, differences between mean shifts were 0.32 V off, where 0.25 was allowed and predicting no change gives 0.44. That supports a large change's direction, and not its size. The other quantities are unchecked. No measured shift was compared for Ga. No measured shift was compared for Sm.", "limits": "There is no silicon channel, gate metal or fixed charge, and the layer was put at the interface by hand. The potentials have no explicit long-range electrostatics. PET-MAD's energies favour large dipoles more than r²SCAN's do, so it probably exaggerates differences between layers. The slab's free faces can set its gap. The melt's height is fixed by an assumed volume for each oxide, which the added thickness mostly repeats.", "note": "This is one small glass. Its step scatters from glass to glass by 0.6 to 1.2 V, depending on the layer, so only the mean of many is a prediction. A state's shares are as our DFT code divides it among the atoms, and another division would give other shares.", "caution": "Some of these results are doubtful; see the notes after them.", "zero_of_the_shifts": "The blank only adds HfO₂ to HfO₂, which should shift nothing, yet its vacuum step lies 0.26 ± 0.05 V from that of the stack with no layer, for an unknown cause. So the zero of these shifts is unsure by about that much, and those from the blank were mostly more negative than the measured ones. This layer's mean shift is negative from the blank and positive from the stack with no layer, so the calculation doesn't show which way it moves a threshold.", "threshold_shift_of_all_cells_V": {"mean": -0.118, "standard_error": 0.086, "cells": 127, "mean_from_the_stack_with_no_layer": 0.145}, "r2SCAN": {"vacuum_step_hafnia_less_silica_eV": -1.018, "slab_gap_eV": 4.01, "highest_filled_state_shares": {"O": 0.95, "Si": 0.0, "Hf": 0.04, "Ga": 0.01, "Sm": 0.0}, "lowest_empty_state_shares": {"O": 0.58, "Si": 0.04, "Hf": 0.08, "Ga": 0.25, "Sm": 0.04}, "threshold_shift_V": 0.471, "largest_force_left_eV_per_angstrom": 0.954, "dopants": {"Ga": {"effective_coordination_number": 3.9, "oxygen_bond_angstrom": 1.845, "share_of_its_oxygens_on_Si": 0.27, "share_of_its_oxygens_on_Hf": 0.73}, "Sm": {"effective_coordination_number": 5.42, "oxygen_bond_angstrom": 2.334, "share_of_its_oxygens_on_Si": 0.3, "share_of_its_oxygens_on_Hf": 0.6}}, "Si_O_Si_bridges": 44, "oxygens_on_one_Si": 9, "O_O_bonds": 0}, "structure_from_the_learned_potentials": {"cell_angstrom": [10.5, 10.5, 29.0], "elements": "O O Si Si O O O O O Si O O O Si Si Si O O Si O Si O O Si O Si O Si O O O O O O O Si Si O Si O Si Si Si O O O Si Si O Si O O O O Si O O Si O O O O O O Si O O O O O Si O Hf O O O O Hf Hf Hf O O O O O Hf O Hf O Hf O O O O Hf Hf O O Hf O O O Hf Hf Hf O O O O Hf O O Hf O O Hf Hf O O O O O O O O Hf O Hf O O O O Hf O O O Hf Hf O Hf O O Hf O O O O Ga Sm O Ga Ga Sm Ga O O Ga O Ga O O O O O", "tags": "01011100010100111110101100111011011000000010000101000001101110110101001122121222111121212111222212121112122211222112112212211112111212212221121211111111111111111111", "positions_angstrom": [[4.548, 9.423, 6.361], [9.82, 3.445, 9.462], [1.286, 8.733, 8.97], [0.624, 2.54, 9.823], [2.269, 10.193, 12.389], [3.569, 0.317, 10.224], [8.358, 1.677, 8.531], [8.595, 7.397, 7.825], [8.01, 4.345, 7.636], [4.157, 6.723, 10.359], [7.079, 8.586, 5.872], [0.538, 1.517, 11.086], [4.397, 6.359, 8.748], [4.321, 5.8, 7.252], [6.312, 5.721, 12.479], [3.647, 9.754, 11.462], [9.014, 8.697, 10.128], [6.61, 6.885, 17.193], [9.314, 5.882, 11.654], [0.946, 1.65, 8.513], [9.374, 7.378, 9.23], [2.76, 8.645, 8.283], [5.957, 1.344, 9.774], [4.206, 3.379, 12.524], [8.089, 6.135, 5.645], [7.242, 4.876, 6.292], [6.067, 9.637, 14.862], [4.357, 1.662, 9.828], [9.613, 7.348, 12.296], [6.336, 0.711, 5.389], [4.423, 7.671, 16.263], [5.45, 4.355, 12.753], [6.229, 2.314, 7.429], [1.183, 8.592, 14.428], [4.223, 2.741, 11.046], [0.662, 1.818, 6.902], [0.393, 9.435, 6.295], [3.767, 2.085, 8.363], [6.037, 2.273, 5.831], [2.039, 2.406, 6.327], [8.977, 3.139, 8.1], [6.831, 1.205, 8.429], [0.883, 0.002, 11.546], [0.237, 0.528, 5.996], [6.647, 10.227, 7.808], [4.456, 2.57, 5.69], [3.451, 2.866, 6.946], [9.023, 8.767, 11.765], [1.895, 8.942, 5.854], [1.796, 4.757, 11.388], [9.952, 2.892, 6.818], [6.951, 3.549, 5.32], [3.434, 4.455, 7.228], [9.718, 8.455, 5.702], [8.378, 7.651, 6.237], [5.534, 6.342, 11.16], [1.742, 3.636, 10.222], [3.227, 8.516, 6.709], [3.757, 8.256, 10.802], [2.634, 4.08, 12.701], [10.018, 9.995, 12.291], [3.613, 6.975, 6.381], [7.9, 5.301, 12.243], [4.061, 2.434, 13.833], [6.135, 9.835, 6.311], [8.976, 6.061, 10.072], [0.512, 7.299, 9.147], [7.543, 8.985, 12.25], [0.296, 9.447, 7.908], [5.799, 5.492, 6.685], [5.001, 6.68, 17.451], [1.206, 9.549, 10.309], [1.412, 0.094, 22.151], [5.247, 8.848, 21.672], [1.111, 1.623, 13.971], [0.044, 0.098, 23.624], [1.358, 10.06, 19.932], [9.249, 1.844, 23.251], [1.411, 7.094, 22.15], [9.249, 8.842, 23.254], [7.993, 4.533, 17.232], [0.307, 4.278, 17.774], [4.832, 10.097, 12.423], [1.211, 7.191, 20.085], [5.292, 7.097, 23.63], [0.421, 5.359, 19.53], [8.104, 0.094, 23.679], [2.133, 3.311, 18.071], [2.524, 1.844, 21.867], [4.363, 5.089, 19.663], [6.227, 0.19, 20.074], [7.068, 1.312, 13.522], [0.044, 7.097, 23.624], [8.104, 3.594, 23.678], [3.996, 8.843, 23.255], [6.66, 7.094, 22.156], [10.017, 8.92, 17.671], [10.496, 5.35, 21.666], [9.822, 2.161, 19.704], [7.772, 1.844, 21.868], [1.914, 9.509, 16.918], [9.31, 10.483, 19.586], [7.742, 5.432, 19.112], [1.411, 3.594, 22.15], [6.029, 8.861, 19.284], [8.103, 7.093, 23.68], [5.292, 0.096, 23.628], [7.773, 5.345, 21.867], [2.466, 3.435, 16.116], [4.858, 1.483, 19.118], [7.774, 8.843, 21.868], [5.292, 3.596, 23.63], [3.996, 5.344, 23.256], [9.378, 6.704, 19.198], [8.5, 8.246, 15.08], [3.997, 1.843, 23.257], [6.655, 7.822, 15.332], [3.623, 0.149, 15.41], [10.497, 8.848, 21.667], [5.246, 5.349, 21.672], [7.248, 9.427, 17.8], [0.044, 3.595, 23.622], [2.851, 3.595, 23.678], [3.843, 3.206, 19.565], [9.101, 4.094, 19.802], [10.302, 8.152, 15.794], [1.082, 3.383, 20.064], [6.661, 0.093, 22.156], [8.168, 1.867, 18.599], [6.343, 4.135, 19.826], [6.836, 7.084, 20.043], [2.852, 0.094, 23.678], [10.302, 8.634, 19.629], [10.496, 1.849, 21.665], [2.525, 8.844, 21.864], [2.444, 5.2, 18.895], [9.248, 5.344, 23.252], [6.66, 3.594, 22.156], [5.245, 1.849, 21.672], [1.647, 10.38, 14.905], [6.221, 6.651, 13.788], [2.851, 7.094, 23.677], [8.776, 0.119, 17.547], [2.524, 5.344, 21.866], [0.43, 1.629, 18.07], [2.838, 5.884, 10.885], [3.029, 1.406, 18.217], [1.649, 0.228, 18.298], [9.185, 1.61, 14.352], [10.341, 6.283, 16.026], [7.33, 2.839, 17.329], [9.74, 4.629, 16.312], [5.568, 1.273, 15.252], [6.498, 10.158, 13.06], [4.55, 7.29, 18.901], [9.587, 3.525, 14.942], [3.768, 9.354, 16.748], [10.171, 0.056, 15.68], [2.284, 2.916, 14.447], [4.8, 5.109, 17.66], [5.597, 2.184, 17.403], [7.796, 1.461, 16.11], [4.588, 9.946, 18.278], [0.266, 5.099, 11.848]]}, "structure_after_r2SCAN": {"cell_angstrom": [10.5, 10.5, 29.0], "elements": "O O Si Si O O O O O Si O O O Si Si Si O O Si O Si O O Si O Si O Si O O O O O O O Si Si O Si O Si Si Si O O O Si Si O Si O O O O Si O O Si O O O O O O Si O O O O O Si O Hf O O O O Hf Hf Hf O O O O O Hf O Hf O Hf O O O O Hf Hf O O Hf O O O Hf Hf Hf O O O O Hf O O Hf O O Hf Hf O O O O O O O O Hf O Hf O O O O Hf O O O Hf Hf O Hf O O Hf O O O O Ga Sm O Ga Ga Sm Ga O O Ga O Ga O O O O O", "tags": "01011100010100111110101100111011011000000010000101000001101110110101001122121222111121212111222212121112122211222112112212211112111212212221121211111111111111111111", "positions_angstrom": [[4.548, 9.423, 6.361], [9.808, 3.431, 9.465], [1.286, 8.733, 8.97], [0.607, 2.512, 9.819], [2.406, 9.791, 12.304], [3.615, 0.269, 10.213], [8.358, 1.677, 8.531], [8.595, 7.397, 7.825], [8.01, 4.345, 7.636], [4.194, 6.594, 10.362], [7.079, 8.586, 5.872], [0.496, 1.472, 11.047], [4.397, 6.359, 8.748], [4.321, 5.8, 7.252], [6.318, 5.49, 12.476], [3.77, 9.623, 11.367], [9.024, 8.64, 10.095], [6.794, 6.201, 17.021], [9.292, 5.72, 11.56], [0.946, 1.65, 8.513], [9.383, 7.33, 9.21], [2.76, 8.645, 8.283], [5.965, 1.338, 9.772], [4.094, 3.244, 12.508], [8.089, 6.135, 5.645], [7.242, 4.876, 6.292], [6.238, 9.341, 14.773], [4.361, 1.641, 9.813], [9.662, 7.168, 12.205], [6.336, 0.711, 5.389], [4.679, 7.147, 16.031], [5.37, 4.182, 12.841], [6.229, 2.314, 7.429], [1.41, 8.023, 14.152], [4.198, 2.764, 10.967], [0.662, 1.818, 6.902], [0.393, 9.435, 6.295], [3.767, 2.085, 8.363], [6.037, 2.273, 5.831], [2.039, 2.406, 6.327], [8.977, 3.139, 8.1], [6.831, 1.205, 8.429], [0.987, 0.022, 11.673], [0.237, 0.528, 5.996], [6.647, 10.227, 7.808], [4.456, 2.57, 5.69], [3.451, 2.866, 6.946], [9.106, 8.608, 11.714], [1.895, 8.942, 5.854], [1.79, 4.683, 11.345], [9.952, 2.892, 6.818], [6.951, 3.549, 5.32], [3.434, 4.455, 7.228], [9.718, 8.455, 5.702], [8.378, 7.651, 6.237], [5.532, 6.115, 11.166], [1.755, 3.598, 10.145], [3.227, 8.516, 6.709], [3.926, 8.158, 10.703], [2.537, 3.946, 12.654], [10.065, 9.836, 12.28], [3.613, 6.975, 6.381], [7.901, 5.062, 12.134], [3.857, 2.138, 13.638], [6.135, 9.835, 6.311], [8.954, 5.988, 9.994], [0.512, 7.299, 9.147], [7.625, 8.726, 12.217], [0.296, 9.447, 7.908], [5.799, 5.492, 6.685], [5.151, 6.033, 17.142], [1.184, 9.615, 10.288], [1.534, -0.603, 21.888], [5.368, 8.151, 21.409], [1.146, 0.95, 13.353], [0.165, -0.6, 23.361], [1.445, 9.387, 19.678], [9.37, 1.146, 22.988], [1.533, 6.397, 21.887], [9.37, 8.145, 22.991], [8.243, 3.873, 16.785], [0.509, 3.639, 17.482], [4.929, 10.025, 12.345], [1.312, 6.52, 19.838], [5.414, 6.4, 23.367], [0.56, 4.702, 19.261], [8.225, -0.604, 23.416], [2.279, 2.616, 17.855], [2.645, 1.147, 21.604], [4.518, 4.44, 19.335], [6.353, -0.515, 19.811], [7.113, 1.073, 13.366], [0.166, 6.4, 23.362], [8.225, 2.897, 23.415], [4.118, 8.145, 22.992], [6.782, 6.397, 21.893], [10.24, 8.409, 17.433], [10.618, 4.652, 21.404], [9.886, 1.524, 19.497], [7.893, 1.147, 21.605], [2.052, 8.832, 16.613], [9.34, 9.789, 19.372], [7.905, 4.924, 18.652], [1.533, 2.897, 21.887], [6.197, 8.191, 18.981], [8.225, 6.396, 23.418], [5.414, -0.601, 23.366], [7.894, 4.648, 21.604], [2.439, 2.465, 15.893], [4.944, 0.764, 18.898], [7.896, 8.146, 21.605], [5.414, 2.899, 23.367], [4.117, 4.646, 22.993], [9.567, 6.085, 18.787], [8.748, 7.877, 14.925], [4.118, 1.146, 22.994], [6.909, 7.58, 15.342], [3.733, -0.418, 15.179], [10.619, 8.151, 21.404], [5.367, 4.652, 21.41], [7.398, 8.763, 17.444], [0.165, 2.898, 23.36], [2.973, 2.898, 23.415], [4.026, 2.541, 19.288], [9.216, 3.494, 19.43], [10.574, 7.638, 15.564], [1.176, 2.695, 19.787], [6.783, -0.604, 21.894], [8.202, 1.197, 18.455], [6.487, 3.638, 19.303], [7.047, 6.472, 19.773], [2.973, -0.604, 23.416], [10.386, 7.998, 19.389], [10.618, 1.152, 21.402], [2.647, 8.147, 21.601], [2.582, 4.518, 18.658], [9.37, 4.647, 22.989], [6.782, 2.897, 21.893], [5.367, 1.152, 21.409], [1.834, 9.844, 14.544], [6.39, 6.427, 13.768], [2.972, 6.396, 23.414], [8.959, -0.428, 17.292], [2.645, 4.647, 21.603], [0.388, 0.884, 17.846], [2.83, 5.836, 10.892], [3.074, 0.688, 18.081], [1.679, -0.49, 18.009], [9.322, 1.074, 14.038], [10.49, 5.747, 15.71], [7.468, 2.254, 17.194], [10.043, 4.05, 16.019], [5.424, 1.056, 15.001], [6.573, 9.882, 12.986], [4.732, 6.583, 18.637], [10.443, 2.984, 14.61], [3.902, 8.771, 16.476], [10.43, -0.437, 15.397], [1.824, 2.525, 14.229], [4.803, 4.483, 17.229], [5.738, 1.554, 17.242], [8.095, 0.976, 15.941], [4.726, 9.285, 18.022], [0.233, 4.943, 11.76]]}, "notes_on_the_results": {"known_limit": "Where our DFT code holds a lanthanide's 4f shell in the core, it uses pslibrary's PAW files with an added f projector. That projector was set by agreement with VASP, so a repeat in VASP isn't wholly independent. "}, "run_times": ["melt and quench of 2 cells with the learned potential PET-MAD, 64 runs (164 atoms): 2,119 to 5,181 s each on 4 vCPUs (AMD EPYC, Intel Xeon).", "r²SCAN relaxation in our DFT code, 128 runs (164 atoms): 123 to 855 s each on 16 vCPUs (AMD EPYC, Intel Xeon).", "HSE06 single point in our DFT code, 4 runs (164 atoms): 440 to 937 s each on 16 vCPUs (AMD EPYC, Intel Xeon)."]}